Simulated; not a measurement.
{"material": "amorphous SiO₂/largely crystalline HfO₂ with an oxide layer of 50% Rb and 50% Tb", "family": "dipole layers between amorphous silica and largely crystalline hafnia", "design": {"dopant": "Rb", "codopant": "Tb", "share": 50}, "added_cations_1e14_per_cm2": {"Rb": 3.63, "Tb": 3.63}, "method": "Learned potentials made this structure. NEP89 quenched the two films, and PET-MAD relaxed them, and then, with every mass set to 25 u, melted the middle of the stack at 5000 K, held it at 3200 K for 4.5 ps, cooled it to 1400 K in 9 ps and then to 100 K, and relaxed it. r²SCAN in our DFT code at 500 eV (PAW, Γ point, dipole correction) then relaxed it for up to 12 steps, towards 0.12 eV/Å. Atoms tagged 0 stayed where the potentials put them, and those tagged 2 moved as one body. The undoped stacks' and crystalline oxides' values were calculated beforehand in our DFT code, with the same PAW files. A threshold shift is the vacuum step of a blank, which is the same stack with a layer of HfO₂, less this stack's. The learned potential is poor for open 4f shells, so it melted Y in place of Tb, and only the DFT relaxation tells the two apart. There Tb is trivalent, with its 4f electrons held in the core, so their levels are left out of the gap.", "check_against_measurements": "This method missed its check: for six elements, differences between mean shifts were 0.32 V off, where 0.25 was allowed and predicting no change gives 0.44. That supports a large change's direction, and not its size. The other quantities are unchecked. No measured shift was compared for Rb. No measured shift was compared for Tb.", "limits": "There is no silicon channel, gate metal or fixed charge, and the layer was put at the interface by hand. The potentials have no explicit long-range electrostatics. PET-MAD's energies favour large dipoles more than r²SCAN's do, so it probably exaggerates differences between layers. The slab's free faces can set its gap. The melt's height is fixed by an assumed volume for each oxide, which the added thickness mostly repeats.", "note": "This is one small glass. Its step scatters from glass to glass by 0.6 to 1.2 V, depending on the layer, so only the mean of many is a prediction. A state's shares are as our DFT code divides it among the atoms, and another division would give other shares.", "caution": "Some of these results are doubtful; see the notes after them.", "zero_of_the_shifts": "The blank only adds HfO₂ to HfO₂, which should shift nothing, yet its vacuum step lies 0.26 ± 0.05 V from that of the stack with no layer, for an unknown cause. So the zero of these shifts is unsure by about that much, and those from the blank were mostly more negative than the measured ones.", "threshold_shift_of_all_cells_V": {"mean": -1.155, "standard_error": 0.095, "cells": 125, "mean_from_the_stack_with_no_layer": -0.887}, "r2SCAN": {"vacuum_step_hafnia_less_silica_eV": -0.057, "slab_gap_eV": 3.815, "highest_filled_state_shares": {"O": 0.96, "Si": 0.0, "Hf": 0.04, "Tb": 0.0, "Rb": 0.0}, "lowest_empty_state_shares": {"O": 0.6, "Si": 0.06, "Hf": 0.08, "Tb": 0.06, "Rb": 0.2}, "threshold_shift_V": -1.801, "largest_force_left_eV_per_angstrom": 0.081, "dopants": {"Rb": {"effective_coordination_number": 5.45, "oxygen_bond_angstrom": 2.952, "share_of_its_oxygens_on_Si": 0.64, "share_of_its_oxygens_on_Hf": 0.36}, "Tb": {"effective_coordination_number": 5.62, "oxygen_bond_angstrom": 2.277, "share_of_its_oxygens_on_Si": 0.37, "share_of_its_oxygens_on_Hf": 0.63}}, "Si_O_Si_bridges": 45, "oxygens_on_one_Si": 6, "O_O_bonds": 0}, "structure_from_the_learned_potentials": {"cell_angstrom": [10.5, 10.5, 30.0], "elements": "O O Si O Si O O O O O Si Si O O O O O O O Si O O Si O O O O O Si O O O O Si O Si O Si O O Si O O O Si O O O Si O Si Si Si Si Si O O O O O O O O O Si Si Si Si O Si O Si Hf O O O Hf Hf O O O O O O Hf Hf O O O O O O O O O O O O O O O Hf Hf O O Hf Hf O O Hf Hf O O O Hf O O Hf Hf Hf O Hf O O O O O Hf O O Hf Hf O Hf O O O O Hf Hf O O Hf Hf Tb O O O Tb Rb Rb Rb Tb Tb O O O O O Rb", "tags": "0001001101111000001110110011010100000101011001001011111111001111100000001122122121212221211112212222221121111222212211221121211222112111121211121111111111111111", "positions_angstrom": [[3.497, 2.172, 6.552], [4.709, 10.22, 8.879], [0.591, 2.062, 8.914], [7.465, 2.579, 9.556], [2.102, 1.363, 6.562], [1.678, 7.81, 5.455], [0.904, 2.1, 10.507], [3.02, 3.622, 11.202], [9.574, 1.588, 8.571], [8.911, 9.103, 12.541], [6.951, 4.02, 10.019], [9.317, 5.292, 11.824], [5.663, 3.898, 10.997], [1.025, 2.388, 5.897], [9.637, 4.157, 6.645], [4.038, 8.484, 6.107], [7.383, 0.137, 8.521], [5.687, 0.768, 6.712], [4.705, 8.438, 10.87], [4.306, 4.511, 11.61], [10.167, 4.343, 12.749], [10.448, 8.305, 9.187], [4.605, 1.018, 9.832], [8.116, 4.648, 10.924], [1.365, 6.654, 7.835], [8.922, 6.267, 8.266], [8.109, 7.73, 10.415], [2.315, 7.769, 10.115], [2.509, 8.99, 6.213], [5.024, 9.904, 15.711], [2.26, 10.498, 5.687], [3.222, 1.053, 10.64], [4.19, 7.248, 8.483], [8.236, 1.189, 9.389], [9.948, 6.637, 5.92], [6.011, 10.142, 7.854], [7.526, 5.428, 6.226], [3.887, 7.31, 10.072], [5.747, 3.474, 6.627], [3.826, 7.793, 13.372], [4.978, 2.168, 7.167], [10.162, 6.156, 10.679], [8.572, 6.496, 12.717], [4.911, 2.234, 8.81], [9.001, 5.64, 6.774], [6.485, 8.103, 12.658], [5.216, 6.1, 6.587], [1.629, 1.094, 8.111], [2.289, 2.192, 11.377], [0.963, 3.523, 8.274], [4.887, 8.522, 12.492], [9.386, 7.094, 9.584], [5.79, 0.856, 12.53], [4.988, 3.404, 14.359], [7.979, 7.852, 12.051], [4.082, 5.941, 10.894], [4.45, 4.541, 13.253], [9.787, 1.049, 13.1], [6.573, 4.87, 8.68], [2.074, 9.091, 7.765], [6.213, 3.946, 15.212], [5.795, 1.017, 10.937], [8.639, 0.486, 10.771], [3.878, 2.743, 15.346], [8.695, 0.236, 12.361], [6.244, 4.941, 7.073], [4.938, 7.596, 7.115], [1.471, 7.997, 8.76], [6.199, 8.6, 7.387], [1.042, 6.544, 6.236], [1.518, 5.007, 5.952], [0.704, 3.779, 6.672], [9.797, 6.027, 19.753], [6.885, 2.677, 20.17], [6.342, 6.513, 22.73], [9.842, 3.99, 22.54], [6.525, 4.531, 20.362], [8.092, 5.398, 23.022], [8.088, 9.277, 24.476], [4.776, 0.096, 20.921], [6.342, 3.988, 22.539], [6.05, 4.776, 18.355], [2.842, 6.512, 22.732], [8.211, 5.37, 20.915], [4.592, 5.398, 23.022], [1.09, 0.15, 23.008], [8.095, 6.838, 24.542], [7.919, 10.401, 20.669], [9.841, 1.269, 22.722], [0.68, 5.908, 18.042], [1.32, 4.086, 15.632], [9.328, 3.156, 16.002], [4.576, 4.91, 20.85], [4.589, 9.278, 24.48], [4.592, 6.837, 24.545], [0.835, 5.173, 20.793], [6.339, 9.241, 22.527], [4.59, 4.024, 24.491], [9.842, 6.515, 22.72], [4.59, 1.582, 24.537], [9.842, 9.244, 22.525], [6.343, 7.987, 24.113], [4.538, 6.182, 18.719], [5.894, 6.881, 19.983], [2.842, 9.238, 22.526], [4.404, 9.701, 17.519], [0.214, 3.945, 17.215], [2.991, 0.508, 16.732], [9.031, 4.615, 18.414], [1.091, 5.398, 23.021], [9.842, 7.986, 24.107], [1.092, 4.024, 24.493], [1.091, 1.581, 24.539], [2.711, 2.492, 19.965], [2.842, 7.987, 24.113], [2.841, 1.265, 22.721], [5.195, 2.074, 13.377], [6.416, 0.969, 19.41], [9.842, 2.731, 24.12], [6.341, 2.731, 24.119], [4.5, 1.068, 18.626], [1.012, 0.11, 17.086], [8.09, 4.024, 24.495], [1.089, 2.231, 17.783], [2.84, 3.988, 22.537], [2.927, 6.629, 19.757], [8.515, 7.87, 20.087], [4.59, 0.149, 23.007], [1.087, 6.837, 24.543], [6.341, 1.265, 22.724], [9.862, 9.582, 20.18], [2.94, 0.543, 20.27], [8.091, 1.582, 24.541], [1.78, 7.621, 18.35], [9.937, 10.279, 18.356], [0.974, 0.73, 15.222], [0.412, 7.88, 19.762], [1.09, 9.277, 24.479], [2.666, 4.452, 20.357], [8.091, 0.152, 23.007], [6.108, 9.402, 18.759], [3.95, 7.626, 17.457], [6.721, 8.553, 20.501], [2.841, 2.731, 24.117], [3.334, 0.673, 14.634], [7.249, 0.52, 13.063], [7.046, 1.537, 17.66], [2.555, 9.656, 18.816], [3.263, 2.61, 17.521], [1.228, 9.509, 12.027], [7.994, 10.291, 15.889], [1.688, 6.48, 14.505], [0.238, 2.691, 14.198], [7.444, 3.528, 17.08], [4.745, 10.148, 12.866], [1.027, 0.101, 20.88], [3.288, 4.566, 18.373], [1.213, 8.636, 16.701], [2.113, 1.798, 12.914], [5.711, 6.791, 15.14]]}, "structure_after_r2SCAN": {"cell_angstrom": [10.5, 10.5, 30.0], "elements": "O O Si O Si O O O O O Si Si O O O O O O O Si O O Si O O O O O Si O O O O Si O Si O Si O O Si O O O Si O O O Si O Si Si Si Si Si O O O O O O O O O Si Si Si Si O Si O Si Hf O O O Hf Hf O O O O O O Hf Hf O O O O O O O O O O O O O O O Hf Hf O O Hf Hf O O Hf Hf O O O Hf O O Hf Hf Hf O Hf O O O O O Hf O O Hf Hf O Hf O O O O Hf Hf O O Hf Hf Tb O O O Tb Rb Rb Rb Tb Tb O O O O O Rb", "tags": "0001001101111000001110110011010100000101011001001011111111001111100000001122122121212221211112212222221121111222212211221121211222112111121211121111111111111111", "positions_angstrom": [[3.497, 2.172, 6.552], [4.709, 10.22, 8.879], [0.591, 2.062, 8.914], [7.47, 2.58, 9.552], [2.102, 1.363, 6.562], [1.678, 7.81, 5.455], [0.907, 2.104, 10.498], [3.024, 3.638, 11.148], [9.574, 1.588, 8.571], [8.928, 9.093, 12.527], [6.95, 4.017, 10.015], [9.32, 5.293, 11.799], [5.66, 3.895, 10.977], [1.025, 2.388, 5.897], [9.637, 4.157, 6.645], [4.038, 8.484, 6.107], [7.383, 0.137, 8.521], [5.687, 0.768, 6.712], [4.735, 8.442, 10.846], [4.306, 4.519, 11.584], [10.168, 4.332, 12.702], [10.448, 8.305, 9.187], [4.61, 1.018, 9.832], [8.109, 4.664, 10.908], [1.365, 6.654, 7.835], [8.922, 6.267, 8.266], [8.108, 7.729, 10.401], [2.32, 7.791, 10.113], [2.509, 8.99, 6.213], [5.067, 9.898, 15.642], [2.26, 10.498, 5.687], [3.224, 1.058, 10.627], [4.19, 7.248, 8.483], [8.236, 1.189, 9.389], [9.948, 6.637, 5.92], [6.011, 10.142, 7.854], [7.526, 5.428, 6.226], [3.888, 7.322, 10.071], [5.747, 3.474, 6.627], [3.824, 7.786, 13.322], [4.978, 2.168, 7.167], [10.167, 6.146, 10.653], [8.59, 6.497, 12.699], [4.911, 2.234, 8.81], [9.001, 5.64, 6.774], [6.496, 8.089, 12.64], [5.216, 6.1, 6.587], [1.629, 1.094, 8.111], [2.299, 2.211, 11.353], [0.963, 3.523, 8.274], [4.902, 8.522, 12.471], [9.389, 7.096, 9.58], [5.804, 0.848, 12.516], [5.031, 3.422, 14.316], [7.989, 7.849, 12.038], [4.084, 5.947, 10.87], [4.47, 4.547, 13.216], [9.805, 1.039, 13.081], [6.573, 4.87, 8.68], [2.074, 9.091, 7.765], [6.275, 3.958, 15.14], [5.807, 1.014, 10.923], [8.644, 0.47, 10.758], [3.903, 2.796, 15.294], [8.71, 0.227, 12.349], [6.244, 4.941, 7.073], [4.938, 7.596, 7.115], [1.471, 7.997, 8.76], [6.199, 8.6, 7.387], [1.042, 6.544, 6.236], [1.518, 5.007, 5.952], [0.704, 3.779, 6.672], [9.84, 6.109, 19.675], [7.023, 2.776, 19.915], [6.403, 6.532, 22.628], [9.903, 4.01, 22.438], [6.58, 4.597, 20.265], [8.153, 5.417, 22.92], [8.149, 9.296, 24.374], [4.856, 0.089, 20.824], [6.403, 4.008, 22.436], [6.02, 4.786, 18.249], [2.903, 6.532, 22.629], [8.268, 5.423, 20.813], [4.652, 5.418, 22.92], [1.151, 0.17, 22.906], [8.156, 6.857, 24.44], [7.967, 10.445, 20.581], [9.902, 1.289, 22.62], [0.706, 6.023, 17.94], [1.315, 4.214, 15.542], [9.394, 3.172, 15.983], [4.626, 4.955, 20.739], [4.65, 9.297, 24.377], [4.653, 6.857, 24.443], [0.878, 5.222, 20.686], [6.4, 9.26, 22.424], [4.651, 4.043, 24.389], [9.903, 6.535, 22.618], [4.65, 1.602, 24.434], [9.903, 9.263, 22.422], [6.403, 8.007, 24.01], [4.566, 6.226, 18.654], [5.989, 6.901, 19.862], [2.903, 9.258, 22.423], [4.469, 9.734, 17.455], [0.281, 4.031, 17.161], [3.056, 0.554, 16.696], [9.076, 4.713, 18.308], [1.151, 5.418, 22.918], [9.903, 8.005, 24.005], [1.153, 4.044, 24.39], [1.152, 1.601, 24.436], [2.785, 2.536, 19.893], [2.903, 8.006, 24.011], [2.902, 1.284, 22.618], [5.219, 2.08, 13.341], [6.486, 1.006, 19.336], [9.902, 2.751, 24.018], [6.402, 2.75, 24.016], [4.568, 1.107, 18.583], [1.078, 0.174, 17.018], [8.151, 4.043, 24.392], [1.185, 2.305, 17.672], [2.901, 4.008, 22.435], [2.969, 6.693, 19.699], [8.562, 7.932, 19.976], [4.651, 0.168, 22.904], [1.148, 6.856, 24.44], [6.402, 1.285, 22.622], [9.917, 9.638, 20.115], [3.009, 0.582, 20.208], [8.152, 1.601, 24.438], [1.833, 7.696, 18.309], [10.012, 10.345, 18.295], [1.058, 0.743, 15.137], [0.468, 7.947, 19.717], [1.151, 9.296, 24.376], [2.702, 4.496, 20.286], [8.152, 0.171, 22.905], [6.184, 9.438, 18.651], [3.993, 7.672, 17.389], [6.765, 8.592, 20.401], [2.902, 2.75, 24.014], [3.371, 0.716, 14.592], [7.261, 0.503, 13.041], [7.07, 1.482, 17.542], [2.639, 9.691, 18.761], [3.373, 2.663, 17.505], [1.277, 9.543, 12.155], [8.041, 10.174, 15.895], [1.59, 6.657, 14.557], [0.26, 2.731, 14.189], [7.489, 3.518, 17.067], [4.756, 10.142, 12.834], [1.09, 0.15, 20.785], [3.25, 4.653, 18.295], [1.272, 8.708, 16.636], [2.13, 1.843, 12.888], [5.698, 6.782, 15.117]]}, "notes_on_the_results": {"known_limit": "Where our DFT code holds a lanthanide's 4f shell in the core, it uses pslibrary's PAW files with an added f projector. That projector was set by agreement with VASP, so a repeat in VASP isn't wholly independent. "}, "run_times": ["melt and quench of 2 cells with the learned potential PET-MAD, 64 runs (160 atoms): 2,003 to 4,885 s each on 4 vCPUs (AMD EPYC, Intel Xeon).", "r²SCAN relaxation in our DFT code, 125 runs (160 atoms): 117 to 984 s each on 16 vCPUs (AMD EPYC, Intel Xeon).", "HSE06 single point in our DFT code, 4 runs (160 atoms): 508 to 634 s each on 16 vCPUs (AMD EPYC)."]}